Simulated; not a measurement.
{"formula": "HgCdO2", "space_group": "C2/m", "property": "point defect", "of": {"defect": "Mn on Cd's site"}, "method": {"name": "r²SCAN supercell at one k-point, searched from several starting structures in PBEsol, corrected for its size, and set against HSE06's band edges, with the energies of the states that are stable or nearly so from a larger supercell of 128 atoms", "program": "VASP 6.6.1, with our DFT code for the band edges and the permittivity, and pydefect 0.10.1 for the correction", "known_error": "Twenty-nine levels of Ti to Cu, nearly all in tetrahedral semiconductors, were 0.2 eV from measured ones on average, but both in gaps of over 3.5 eV were 0.8 too high; formation energies were 0.5 eV off for Schottky and Frenkel pairs, nearly all in halides, and a like calculation of neutral oxygen vacancies was 0.8 eV off; those tests had no larger supercell."}, "notes": ["Charges from +3 to +1 were calculated, in a supercell of 64 atoms whose images lie 10.5 Å apart. There, at one mean-value k-point, away from Γ, VASP relaxed 18 defect structures with PBEsol, and then, with r²SCAN, the best at each charge that the defect held. A relaxation stops, often at its first step in the second functional, once it is predicted to gain under 4 meV more in the first or 8 meV in the second, and that gain is counted. One that runs out of steps may have up to 50 meV left. The size correction (after Kumagai and Oba) uses a static permittivity of 7.7 to 10.9 by axis.", "Where Mn has a partly filled d or f shell, its levels are less sure, since r²SCAN misplaces such a shell.", "Only the nearest neighbours are listed, so longer bonds may be left out.", "The remaining notes are on the crystal's structure and ground state.", "The gap of an oxide of Zn, Cd, In or tetravalent Sn in r²SCAN is often half the real one."], "caution": "Some of these results are doubtful; see the notes after them.", "structure": {"cell": {"a": 6.036, "b": 3.473, "c": 6.241, "beta": 99.71}, "sites": [["Hg", "2a", 0, 0, 0], ["Cd", "2d", 0, 0.5, 0.5], ["O", "4i", 0.1336, 0, 0.3123]], "relaxed_in": "r²SCAN", "starting_structure": "a calculated one from the Materials Project"}, "values": {"host_band_gap_eV": 1.93, "stable_charges": [2, 0], "further_charges_may_be_stable": true, "transition_levels": [{"charges": "+2/0", "above_valence_band_eV": null, "below_conduction_band_eV": null}], "formation_energy_with_fermi_level_at_valence_band_top_eV": {"+2": -1.58, "+1": 0.34, "0": null}, "formation_energy_with_fermi_level_in_mid_gap_eV": 0.35, "growth_for_these_energies": {"chemical_potentials_from_elements_at_0_K_eV": {"Mn": -4.54, "Cd": -1.61}, "in_equilibrium_with": ["elemental Hg", "solid CdO from the Materials Project", "solid Cd₂Mn₃O₈ from the Materials Project"]}, "unpaired_electrons": {"+2": 3}}, "ground_state": {"method": "r²SCAN", "program": "our DFT code", "energy_above_hull_meV_per_atom": 0, "magnetic_order": "none"}, "notes_on_the_results": {"notes": ["The perfect crystal gains by a distortion that a defect or a carrier set off in another calculation, so it is probably unstable at 0 K, and these numbers are for the undistorted form.", "Aligned by the mean electrostatic potential, HSE06's valence-band top lies 0.70 eV below r²SCAN's, and its conduction-band bottom 0.30 eV above r²SCAN's, whose gap is 0.93 eV with the supercell's settings. These values leave out spin–orbit coupling, which widens the ground state's gap by 0.04 eV. Unless it is said below, a deep level stays put while those edges move, so its depth changes by that edge's shift.", "With r²SCAN, VASP also relaxed the states that are stable or nearly so in a larger supercell, of 128 atoms whose images lie 13.9 Å apart, and corrected them likewise. That changed their energies by −0.02 eV at +2 and +0.14 eV at +1. The results include those changes, while the structures and any other state's energy are the first cell's. Counting from the valence-band top, the first cell alone gave (+2/+1) at 1.76 eV; (+1/0) not settled.", "The level (+2/0) isn't given: a further electron may well be held like the one before it, but this method can't show how deeply. It isn't known whether the defect can turn negative.", "At a charge of +2, with three unpaired electrons and 92% of the atoms' spin on one Mn, it has 6 O at 1.94 Å, where Cd had 6 O at 2.32 Å. At a charge of +1, with two unpaired electrons and 80% of the atoms' spin on one Mn, it has 6 O at 1.94 Å, where Cd had 6 O at 2.32 Å.", "By these energies the crystal can't form from O₂ at 1000 K and 1 bar (−1.10 eV for O), so the growth that needs the least of that gas is taken, whether or not it is the best.", "These numbers aren't settled, and are only for information. With the Fermi level at the valence-band top, the formation energy came out at 2.20 eV or less at a charge of 0. A bound isn't a run's energy, but that of the next charge with a weakly bound carrier added.", "With the Fermi level at the valence-band top, the formation energy is 0.83 eV at a charge of +3. By these runs that charge is never stable, and in a larger cell the defect may not keep it.", "Elemental Mn is taken as antiferromagnetic, body-centred cubic δ-Mn. That came out below α-Mn, the real form at room temperature, in the collinear magnetic orders that we calculated. With the Fermi level less than 0.79 eV above the valence-band top its energy is below zero, so it would form until it had pushed the Fermi level back."]}, "run_times": {"this_property": ["Our DFT code, r²SCAN single point (4 atoms, 147 k-points): 7 s on 4 vCPUs (AMD EPYC).", "Our DFT code, HSE06 single point (4 atoms, 256 k-points): 23 s on 16 vCPUs (AMD EPYC).", "Our DFT code, r²SCAN single point with band energies (4 atoms, 288 k-points, bands at 4 k-points): 6 s on 4 vCPUs (AMD EPYC).", "Our DFT code, r²SCAN DFPT Γ-point phonons, permittivity and Born charges with their ground state (4 atoms, 324 k-points, further k-points of its own for the field's response): 33 s on 16 vCPUs (Intel Xeon).", "pydefect, finite-size charge corrections, 24 runs: 2 to 4 s each on 4 vCPUs (AMD EPYC), summing to 63 s.", "Its runs, timed or not, include those on the perfect crystal, and any on an element, but not those behind its hull of competing phases."]}}